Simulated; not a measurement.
{"material": "amorphous SiO₂/largely crystalline HfO₂ with an oxide layer of Ce, at 3.6×10¹⁴ cations/cm²", "family": "thinner and thicker dipole layers between amorphous silica and largely crystalline hafnia", "design": {"dopant": "Ce", "codopant": null, "share": 50, "cations": 4}, "added_cations_1e14_per_cm2": {"Ce": 3.63}, "method": "Learned potentials made this structure. NEP89 quenched the two films, and PET-MAD relaxed them, and then, with every mass set to 25 u, melted the middle of the stack at 5000 K, held it at 3200 K for 4.5 ps, cooled it to 1400 K in 9 ps and then to 100 K, and relaxed it. r²SCAN at 500 eV (PAW, Γ point, dipole correction) then relaxed it for up to 12 steps, towards 0.12 eV/Å. Atoms tagged 0 stayed where the potentials put them, and those tagged 2 moved as one body. The undoped stacks' and crystalline oxides' values were calculated beforehand in the DFT code, with the same PAW files. A threshold shift is the vacuum step of a blank, which is the same stack with a layer of HfO₂, less this stack's. The blank's layer has as many cations as this one. What HSE06 adds to the blank is taken from a blank with eight. No cell was tested for whether bonds still join the silica to the hafnia.", "check_against_measurements": "At this dose the method failed its check. With La, Al and Y, mean shifts from the blank were 0.165 V off, where predicting no shift gives 0.166, though the three came out in the measured order. From the stack with no layer, which wasn't the check's zero, they were 0.05 V off. The measured values were interpolated or scaled from other doses, and the other elements and quantities are unchecked at this one. No measured shift was compared for Ce.", "limits": "There is no silicon channel, gate metal or fixed charge, and the layer was put at the interface by hand. The potentials have no explicit long-range electrostatics. PET-MAD's energies favour large dipoles more than r²SCAN's do, so it probably exaggerates differences between layers. The slab's free faces can set its gap. The melt's height is fixed by an assumed volume for each oxide, which the added thickness mostly repeats.", "note": "This is one small glass. Its step scatters from glass to glass by 0.6 to 1.2 V, depending on the layer, so only the mean of many is a prediction. A state's shares are as the DFT code divides it among the atoms, and another division would give other shares.", "zero_of_the_shifts": "The blank only adds HfO₂ to HfO₂, which should shift nothing, yet its vacuum step lies 0.21 ± 0.05 V from that of the stack with no layer, for an unknown cause. So the zero of these shifts is unsure by about that much, and those from the blank were mostly more negative than the measured ones.", "threshold_shift_of_all_cells_V": {"mean": -0.343, "standard_error": 0.061, "cells": 125, "mean_from_the_stack_with_no_layer": -0.133}, "r2SCAN": {"vacuum_step_hafnia_less_silica_eV": -0.744, "slab_gap_eV": 1.287, "highest_filled_state_shares": {"Si": 0.0, "O": 0.9, "Hf": 0.04, "Ce": 0.06}, "lowest_empty_state_shares": {"Si": 0.0, "O": 0.04, "Hf": 0.0, "Ce": 0.96}, "threshold_shift_V": -0.658, "largest_force_left_eV_per_angstrom": 0.075, "dopants": {"Ce": {"effective_coordination_number": 4.44, "oxygen_bond_angstrom": 2.187, "share_of_its_oxygens_on_Si": 0.5, "share_of_its_oxygens_on_Hf": 0.56}}, "Si_O_Si_bridges": 42, "oxygens_on_one_Si": 12, "O_O_bonds": 0}, "structure_from_the_learned_potentials": {"cell_angstrom": [10.5, 10.5, 28.0], "elements": "Si O O Si Si Si Si O O Si Si O Si O O O O O O Si O O Si O O O O Si O Si O Si O O O O O O Si O O O Si O Si O Si Si O Si O Si Si O O Si O O O O O O O Si O Si O O O O O O O O O Hf Hf Hf O O O Hf O Hf O Hf O Hf Hf Hf O O O Hf O O Hf Hf O O Hf Hf O O O Hf O O Hf O O Hf O O O O O Hf Hf O O Hf O O Hf O O Hf Hf O O O O O O O O O O O Hf O O O O Ce O Ce O O O O Ce O O Ce", "tags": "000110000011010101110110011001011111011101001111100011011110010010101010121212222212222122112112112121211122111211212122112212222111211211211122111111111111", "positions_angstrom": [[0.76, 0.581, 5.861], [4.452, 4.374, 8.027], [8.65, 3.185, 6.75], [3.122, 5.291, 12.076], [9.888, 4.269, 10.525], [4.683, 7.5, 6.56], [5.706, 1.906, 5.953], [0.191, 9.733, 6.568], [2.17, 0.05, 5.208], [8.631, 1.666, 6.161], [6.064, 6.925, 10.493], [4.452, 6.908, 10.191], [9.533, 9.768, 7.71], [5.179, 2.794, 12.805], [4.379, 6.017, 5.948], [2.067, 6.468, 11.648], [1.183, 1.844, 6.786], [1.564, 0.097, 10.706], [8.656, 3.505, 11.232], [10.097, 1.562, 14.195], [5.341, 3.475, 5.689], [5.725, 10.275, 9.446], [8.405, 4.013, 15.324], [3.704, 10.429, 7.463], [3.813, 7.754, 7.916], [4.112, 10.183, 11.49], [10.071, 5.781, 11.073], [9.352, 4.511, 7.354], [2.787, 3.875, 6.05], [1.564, 2.956, 12.177], [4.206, 8.718, 5.57], [1.589, 10.197, 15.391], [10.258, 9.758, 9.15], [5.285, 10.379, 17.206], [4.13, 1.679, 15.611], [6.529, 0.255, 12.16], [7.197, 1.58, 5.411], [6.166, 8.382, 11.248], [3.164, 4.44, 9.104], [6.516, 5.825, 11.574], [8.646, 0.603, 7.403], [3.575, 4.415, 10.69], [1.56, 3.396, 6.998], [2.054, 3.38, 8.543], [3.158, 7.238, 9.256], [4.99, 3.385, 17.272], [0.484, 6.824, 11.915], [3.017, 0.736, 10.856], [2.112, 8.397, 9.591], [7.62, 7.162, 7.709], [9.89, 1.242, 5.168], [4.726, 0.668, 8.494], [5.706, 9.924, 11.056], [0.76, 3.44, 10.861], [8.622, 8.436, 7.706], [0.872, 9.235, 10.189], [7.03, 6.856, 9.194], [3.725, 1.382, 9.553], [2.237, 4.212, 12.923], [9.582, 4.357, 8.95], [0.354, 4.46, 6.718], [0.202, 8.326, 11.331], [4.675, 0.869, 5.234], [4.265, 4.461, 6.403], [9.345, 0.266, 13.665], [3.661, 10.243, 5.838], [2.396, 5.862, 8.919], [8.454, 5.859, 7.125], [0.103, 6.781, 13.463], [5.608, 1.663, 7.57], [9.05, 2.727, 14.544], [6.298, 7.531, 6.822], [1.886, 6.582, 17.599], [6.468, 1.614, 22.83], [7.529, 8.551, 18.354], [5.03, 1.613, 21.304], [5.986, 1.827, 16.733], [10.285, 5.108, 21.3], [6.142, 10.362, 21.017], [8.913, 5.107, 22.768], [3.616, 6.868, 20.825], [10.28, 1.612, 21.301], [7.139, 6.953, 15.693], [5.027, 8.614, 21.31], [3.614, 10.366, 20.822], [7.615, 10.361, 22.402], [8.874, 3.352, 20.817], [3.692, 7.019, 18.598], [7.618, 6.86, 22.402], [7.618, 3.357, 22.4], [9.992, 8.537, 19.249], [0.622, 1.115, 15.447], [3.656, 8.618, 22.782], [0.498, 5.072, 17.311], [7.595, 5.106, 18.721], [8.868, 6.862, 20.818], [3.736, 10.366, 18.651], [8.667, 10.296, 18.73], [1.216, 8.613, 22.829], [10.136, 5.164, 19.103], [2.365, 6.862, 22.407], [8.477, 3.285, 18.581], [6.151, 3.361, 21.009], [9.955, 1.635, 19.23], [2.364, 1.493, 18.862], [3.658, 3.288, 18.659], [0.901, 3.36, 21.009], [6.474, 5.108, 22.83], [0.822, 1.643, 17.657], [7.927, 8.092, 13.414], [4.268, 5.883, 13.03], [2.367, 3.36, 22.403], [7.524, 1.437, 18.26], [9.87, 7.042, 17.221], [0.894, 6.862, 21.016], [4.86, 8.655, 19.228], [0.892, 10.363, 21.016], [8.554, 6.801, 18.786], [2.363, 10.364, 22.406], [8.908, 8.612, 22.772], [9.604, 5.083, 15.681], [6.193, 8.617, 16.672], [3.658, 1.613, 22.778], [3.623, 3.359, 20.821], [7.499, 10.069, 14.007], [6.143, 6.863, 21.019], [1.221, 5.11, 22.829], [10.279, 8.613, 21.302], [5.034, 5.11, 21.305], [6.572, 1.212, 14.841], [7.421, 4.71, 14.197], [2.231, 10.329, 16.907], [8.864, 10.363, 20.815], [4.318, 5.168, 19.181], [4.837, 1.585, 19.19], [6.468, 8.612, 22.832], [2.398, 8.729, 18.894], [8.024, 9.426, 15.843], [1.216, 1.616, 22.831], [1.958, 3.663, 17.529], [0.859, 8.531, 17.682], [10.013, 3.188, 17.298], [3.662, 5.111, 22.774], [8.908, 1.607, 22.775], [0.724, 8.821, 15.571], [6.859, 3.581, 12.329], [5.657, 9.019, 14.566], [4.43, 0.876, 13.893], [2.804, 1.92, 11.921], [4.707, 7.329, 16.935], [2.53, 10.257, 14.129], [7.566, 3.387, 16.573], [6.064, 6.871, 13.812], [10.229, 10.345, 17.549], [0.568, 2.163, 13.101], [9.291, 7.461, 14.994]]}, "structure_after_r2SCAN": {"cell_angstrom": [10.5, 10.5, 28.0], "elements": "Si O O Si Si Si Si O O Si Si O Si O O O O O O Si O O Si O O O O Si O Si O Si O O O O O O Si O O O Si O Si O Si Si O Si O Si Si O O Si O O O O O O O Si O Si O O O O O O O O O Hf Hf Hf O O O Hf O Hf O Hf O Hf Hf Hf O O O Hf O O Hf Hf O O Hf Hf O O O Hf O O Hf O O Hf O O O O O Hf Hf O O Hf O O Hf O O Hf Hf O O O O O O O O O O O Hf O O O O Ce O Ce O O O O Ce O O Ce", "tags": "000110000011010101110110011001011111011101001111100011011110010010101010121212222212222122112112112121211122111211212122112212222111211211211122111111111111", "positions_angstrom": [[0.76, 0.581, 5.861], [4.452, 4.374, 8.027], [8.65, 3.185, 6.75], [3.051, 5.275, 12.079], [9.825, 4.285, 10.535], [4.683, 7.5, 6.56], [5.706, 1.906, 5.953], [0.191, 9.733, 6.568], [2.17, 0.05, 5.208], [8.631, 1.666, 6.161], [6.032, 6.983, 10.495], [4.42, 6.929, 10.199], [9.533, 9.768, 7.71], [5.119, 2.834, 12.756], [4.379, 6.017, 5.948], [1.997, 6.461, 11.683], [1.183, 1.844, 6.786], [1.527, 0.108, 10.683], [8.578, 3.527, 11.221], [9.932, 1.694, 14.199], [5.341, 3.475, 5.689], [5.719, 10.312, 9.47], [8.217, 4.148, 15.326], [3.704, 10.429, 7.463], [3.813, 7.754, 7.916], [4.048, 10.205, 11.483], [10.002, 5.791, 11.104], [9.352, 4.511, 7.354], [2.787, 3.875, 6.05], [1.471, 2.961, 12.173], [4.206, 8.718, 5.57], [1.403, 10.343, 15.415], [10.239, 9.758, 9.148], [5.046, 10.53, 17.201], [3.934, 1.86, 15.578], [6.434, 0.306, 12.193], [7.197, 1.58, 5.411], [6.115, 8.432, 11.248], [3.152, 4.45, 9.096], [6.468, 5.896, 11.59], [8.646, 0.603, 7.403], [3.532, 4.427, 10.69], [1.56, 3.396, 6.998], [2.054, 3.38, 8.543], [3.138, 7.248, 9.247], [4.754, 3.555, 17.285], [0.417, 6.838, 11.948], [2.968, 0.76, 10.835], [2.088, 8.399, 9.583], [7.62, 7.162, 7.709], [9.89, 1.242, 5.168], [4.726, 0.668, 8.494], [5.648, 9.967, 11.079], [0.7, 3.458, 10.85], [8.622, 8.436, 7.706], [0.849, 9.234, 10.186], [7.008, 6.886, 9.199], [3.711, 1.396, 9.544], [2.167, 4.197, 12.932], [9.582, 4.357, 8.95], [0.354, 4.46, 6.718], [0.175, 8.333, 11.327], [4.675, 0.869, 5.234], [4.265, 4.461, 6.403], [9.146, 0.402, 13.719], [3.661, 10.243, 5.838], [2.382, 5.869, 8.9], [8.454, 5.859, 7.125], [-0.001, 6.847, 13.491], [5.608, 1.663, 7.57], [8.918, 2.9, 14.523], [6.298, 7.531, 6.822], [1.652, 6.752, 17.62], [6.188, 1.785, 22.846], [7.284, 8.703, 18.383], [4.75, 1.784, 21.32], [5.747, 1.99, 16.76], [10.005, 5.28, 21.316], [5.862, 10.533, 21.033], [8.632, 5.278, 22.784], [3.336, 7.04, 20.84], [10.0, 1.784, 21.317], [6.92, 7.056, 15.762], [4.747, 8.785, 21.326], [3.334, 10.537, 20.838], [7.335, 10.532, 22.418], [8.594, 3.524, 20.832], [3.444, 7.181, 18.61], [7.338, 7.032, 22.418], [7.338, 3.529, 22.416], [9.742, 8.708, 19.258], [0.439, 1.269, 15.467], [3.376, 8.789, 22.798], [0.274, 5.239, 17.34], [7.372, 5.264, 18.692], [8.588, 7.034, 20.833], [3.491, 10.528, 18.663], [8.432, 10.456, 18.742], [0.936, 8.784, 22.845], [9.9, 5.342, 19.122], [2.085, 7.034, 22.422], [8.239, 3.441, 18.598], [5.871, 3.532, 21.025], [9.697, 1.799, 19.24], [2.117, 1.656, 18.873], [3.418, 3.462, 18.67], [0.621, 3.532, 21.025], [6.193, 5.28, 22.846], [0.582, 1.818, 17.68], [7.765, 8.19, 13.481], [4.213, 5.852, 13.019], [2.087, 3.532, 22.419], [7.284, 1.591, 18.27], [9.646, 7.207, 17.233], [0.614, 7.034, 21.032], [4.612, 8.822, 19.228], [0.612, 10.535, 21.032], [8.32, 6.957, 18.797], [2.083, 10.535, 22.422], [8.628, 8.784, 22.788], [9.38, 5.243, 15.706], [5.95, 8.763, 16.73], [3.378, 1.784, 22.794], [3.343, 3.53, 20.836], [7.319, 10.178, 14.069], [5.863, 7.035, 21.034], [0.941, 5.281, 22.845], [9.999, 8.785, 21.318], [4.754, 5.281, 21.321], [6.384, 1.294, 14.896], [7.248, 4.85, 14.188], [2.027, 10.47, 16.93], [8.584, 10.535, 20.831], [4.074, 5.339, 19.195], [4.59, 1.748, 19.185], [6.188, 8.783, 22.848], [2.148, 8.896, 18.929], [7.836, 9.512, 15.891], [0.935, 1.787, 22.846], [1.72, 3.831, 17.562], [0.624, 8.698, 17.712], [9.778, 3.359, 17.321], [3.382, 5.283, 22.79], [8.628, 1.779, 22.791], [0.51, 8.981, 15.589], [6.756, 3.716, 12.292], [5.466, 9.115, 14.585], [4.274, 0.99, 13.904], [2.717, 1.932, 11.908], [4.453, 7.493, 16.933], [2.365, 10.382, 14.168], [7.349, 3.517, 16.545], [5.889, 6.948, 13.919], [10.001, 10.515, 17.565], [0.441, 2.199, 13.087], [9.145, 7.581, 15.004]]}, "run_times": ["melt and quench of 2 cells with the learned potential PET-MAD, 64 runs (156 atoms): 2,606 to 5,207 s each on 4 vCPUs (AMD EPYC, Intel Xeon).", "r²SCAN relaxation, 128 runs (156 atoms): 310 to 4,120 s each on 16 vCPUs (AMD EPYC, Intel Xeon).", "HSE06 single point, 4 runs (156 atoms): 414 to 1,351 s each on 16 vCPUs (AMD EPYC)."]}